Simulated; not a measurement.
{"formula": "MgPtSi", "space_group": "Pnma", "property": "orbital make-up of the electronic states", "method": {"name": "r²SCAN, with Löwdin's projections of the states", "program": "our DFT code", "known_error": "In our tests on 61 crystals, our DFT code and VASP agreed within 0.05 eV on a centre and 1 point on a share nine times in ten, but another choice of orbitals often changes a share by 10 to 60% of itself, and typically moves a centre by 0.1 eV, or by 0.3 for an early metal's d and 0.7 for a metal's p."}, "notes": ["Our DFT code projects the states on free atoms' orbitals, made orthogonal by Löwdin's method, and our own script averages over energy, so counts and shares are approximate.", "A shell's centre is the mean energy of the middle 80% of its filled states, over all its element's atoms, and its marks are the means around their 10% and 90% points. Its count includes its share of the bonds, so a formally empty shell has one too.", "Energies are from the Fermi level, and states are counted down to −12 eV, or −17 for Si 3p. A shell may have gaps between its marks, so its centre is a mean and needn't be a level. Weight in a distant band can pull a mark far out, and the centre too.", "Densities of states are of both spins, and are converged to about 5%, except beside narrow peaks and in dips. Those at the Fermi level are averaged over about 0.1 eV, so beside a steep edge they take in its tail.", "The rest of the states lies in shells that aren't named, such as most elements' outer s, or in no orbital, as between the atoms. Most metals' empty p shells aren't projected on, so their neighbours' counts and shares take in part of that weight.", "These states are calculated without spin–orbit coupling, which would split Pt 5d."], "structure": {"cell": {"a": 6.537, "b": 4.076, "c": 7.207}, "sites": [["Mg", "4c", 0.0066, 0.25, 0.1819], ["Pt", "4c", 0.1755, 0.25, 0.5666], ["Si", "4c", 0.299, 0.25, 0.8815]], "relaxed_in": "r²SCAN", "starting_structure": "a calculated one from the Materials Cloud three-dimensional crystals database, as copied in the data set Massive Atomic Diversity"}, "values": {"filled_shells": {"Pt 5d": {"electrons_per_atom": 9.1, "centre_eV": -4.66, "lower_mark_eV": -6.6, "upper_mark_eV": -2.5}, "Si 3p": {"electrons_per_atom": 3.4, "centre_eV": -4.39, "lower_mark_eV": -7.1, "upper_mark_eV": -0.9}}, "states_at_the_fermi_level_per_eV_per_atom": 0.27, "mean_states_per_eV_per_atom_in_ranges_from_the_fermi_level": {"−1.5 to 0 eV": 0.3, "−0.3 to 0 eV": 0.25, "0 to 0.3 eV": 0.34, "0 to 1.5 eV": 0.28}, "shares_at_the_fermi_level_percent": {"Si 3p": 48, "Pt 5d": 28, "the rest": 24}, "states_at_the_fermi_level_per_eV_per_atom_of_its_element": {"Pt 5d": 0.22, "Si 3p": 0.39}}, "ground_state": {"method": "r²SCAN", "program": "our DFT code", "energy_above_hull_meV_per_atom": 2, "magnetic_order": "none"}, "notes_on_the_results": {"notes": ["Within 1.5 eV of the Fermi level the density of states, per eV and atom and averaged over about 0.1 eV, is highest (0.38) at +0.25 eV. Within 1.5 eV of the Fermi level it is lowest (0.22) at −0.40 eV."]}, "run_times": {"this_property": ["Our DFT code, r²SCAN single point with density of states (12 atoms, 270 k-points, 1,440-point k-mesh for the density of states): 16 s on 16 vCPUs (AMD EPYC)."]}}